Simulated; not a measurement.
{"formula": "Sr3Ga2N4", "space_group": "Pnna", "property": "relaxed structure and formation energy", "method": {"name": "r²SCAN", "program": "dft", "known_error": "On compounds other than oxides and halides in our tests, it missed measured formation enthalpies by 0.06 eV per atom and volumes by 1.6% on average. Its competing phases and elements may have used one too. Put on one zero, their energies agreed within 0.13 meV per atom in nine of ten, but about one magnetic run in fifty ended in another state."}, "notes": ["A learned potential took the relaxation's first steps, and DFT finished it. No distortion of lower symmetry was looked for, except any that an order of spins or orbitals brings, so the crystal may be unstable against one.", "The hull is built from a list of measured and predicted phases of these elements, in the same method. Most of those were relaxed by a learned potential and then loosely by DFT, which in a few left the potential's cell as it was.", "A label such as Sr1 counts that element's sites, in the structure's order.", "The formation energy is relative to fcc Sr (ferromagnetic in r²SCAN, unlike the real metal; the moments lower that metal by about 8 meV per Sr atom), α-Ga and N₂ molecules.", "The gap in r²SCAN is typically 20 to 30% too narrow, by our tests."], "caution": "Some of these results are doubtful; see the notes after them.", "structure": {"cell": {"a": 5.943, "b": 10.257, "c": 9.535}, "sites": [["Sr", "4c", 0.25, 0, 0.0959], ["Sr", "8e", 0.1093, 0.1545, 0.4126], ["Ga", "4c", 0.25, 0, 0.7704], ["Ga", "4d", 0.6612, 0.25, 0.25], ["N", "8e", 0.0079, 0.0955, 0.6684], ["N", "8e", 0.1254, 0.6469, 0.6245]], "relaxed_in": "r²SCAN", "before_relaxation": {"source": "a measured one from the Crystallography Open Database", "space_group": "Pnna", "cell": {"a": 5.955, "b": 10.275, "c": 9.559}, "sites": [["Sr", "4c", 0.25, 0, 0.0968], ["Sr", "8e", 0.1105, 0.155, 0.4132], ["Ga", "4c", 0.25, 0, 0.7711], ["Ga", "4d", 0.6612, 0.25, 0.25], ["N", "8e", 0.0071, 0.0951, 0.6677], ["N", "8e", 0.1244, 0.6474, 0.6239]]}}, "values": {"formation_energy_eV_per_atom": -0.791, "energy_above_hull_meV_per_atom": 0, "cohesive_energy_eV_per_atom": 4.15, "band_gap_eV": 2.15, "gap_is_direct": true, "least_direct_gap_eV": 2.15, "density_g_per_cm3": 5.24, "volume_Å3_per_atom": 16.15, "magnetic_order": "none", "dimensions_of_bonding": 3, "is_polar": false, "nearest_neighbours_Å": {"Ga–N": 1.96, "Sr–N": 2.49}, "neighbours": {"Sr1": "6 N (2 at 2.69, 2 at 2.71 and 2 at 2.89 Å)", "Sr2": "6 N at 2.49 to 3.27 Å and 2 Ga at 3.18 and 3.23 Å [1 more N at 3.71 Å]", "Ga1": "4 N (2 at 1.96 and 2 at 1.99 Å) and 2 Ga at 2.63 Å [GaN₄ tetrahedron, angles 98 to 122°]", "Ga2": "4 N (2 at 1.99 and 2 at 2.04 Å) and 2 Ga at 2.63 Å [GaN₄ tetrahedron, angles 96 to 125°]", "N1": "2 Ga at 1.99 Å (83° apart) and 4 Sr at 2.56 to 2.89 Å", "N2": "2 Ga at 1.96 and 2.04 Å (82° apart) and 5 Sr (3 at 2.49 to 2.71 and 2 at 3.08 to 3.27 Å)"}, "shortest_distances_of_other_pairs_Å": {"Sr–Ga": 3.1, "Sr–Sr": 3.41}, "lowest_mixture_of_other_formulas": [{"formula": "Sr3Ga3N5", "space_group": "P-1", "share_of_atoms": 0.611, "formation_energy_eV_per_atom": -0.768, "structure_is_from": "the Materials Project"}, {"formula": "Sr3GaN3", "space_group": "P6_3/m", "share_of_atoms": 0.389, "formation_energy_eV_per_atom": -0.805, "structure_is_from": "the Materials Project"}], "energy_above_that_mixture_meV_per_atom": -9}, "measured": ["Measured at an unlisted temperature: a = 5.955 Å, b = 10.275 Å and c = 9.559 Å (Inorganic Chemistry, 1997; COD 4323349). The relaxed volume is 0.6% smaller. In the measured cell, the relaxed fractional coordinates put every atom within 0.02 Å of its measured place.", "Measured: density 5.204 g/cm³ (orthorhombic, X-ray density)."], "notes_on_the_results": {"notes": ["Through its 6 N, Sr1 shares faces with 2 Sr, edges with 4 Sr and 3 Ga, and corners with 8 Sr (Sr–N–Sr 120 to 159°) and 6 Ga. Through its 6 N, Sr2 shares a face with 1 Sr, edges with 6 Sr and 3 Ga, and corners with 6 Sr (Sr–N–Sr 120 to 159°) and 6 Ga. Through its 4 N, Ga1 shares edges with 5 Sr and 2 Ga, and corners with 8 Sr. Through its 4 N, Ga2 shares edges with 4 Sr and 2 Ga, and corners with 10 Sr.", "Learned potentials relaxed some other structures of this formula and put them higher, and DFT didn't calculate them, so one may still be lower. The nearest is in space group C2/c, and is estimated to lie about 10 meV per atom higher.", "The relaxed crystal is itself among the listed phases, one from the Materials Project, and the Materials Project or the COD lists a sample in its space group.", "No moments survive from a start with parallel spins.", "The band gap is direct, at Γ."]}, "run_times": {"relaxation_and_ground_state": ["The learned potential PET-MAD, first guess at the structure, which DFT may not use (36 atoms): 12 s on 4 vCPUs (Intel Xeon).", "r²SCAN single point (36 atoms, 16 k-points, spin-polarised): 34 s on 4 vCPUs (AMD EPYC).", "r²SCAN single point (36 atoms, 72 k-points): 13 s on 16 vCPUs (AMD EPYC).", "r²SCAN relaxation (36 atoms, 16 k-points, 4 steps): 12 s on 16 vCPUs (AMD EPYC).", "r²SCAN single point with band energies, 3 runs (36 atoms, 16 k-points): from 12 s (bands at 15 k-points) to 18 s (bands at 54 k-points) on 16 vCPUs (AMD EPYC), summing to 44 s.", "Together these used 21 vCPU-minutes."]}}